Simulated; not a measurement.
{"series": "Crystals of M(C10H16)(C5Me5) (C10H16 is CC1=C(C)C(C)C(C)=C1C; C5Me5 is Cc1c(C)c(C)[c-](C)c1C)", "what_changes": "the metal M, or the crystal's form", "about": "These values are gathered from the members' own records, and the series may have further members that aren't given here. A pair of members is compared in the methods that have both. The methods disagree on it if two put it in opposite orders, each by more than any stated margin, and it's otherwise too close to tell if one is within that margin. Signs are counted likewise. A percentage is null where the mean size is within the margin. Agreement between methods doesn't show that they're right.", "quantities": [{"quantity": "the static energy of sublimation, in kJ/mol", "methods_and_checks": ["Plane-wave PAW DFT in VASP 6.6.1, at 520 eV, without spin–orbit coupling. rev-vdW-DF2 relaxed the crystal, with its cell and in its starting symmetry unless a mode at Γ proved clearly unstable, and the free molecule. r²SCAN-D4, r²SCAN+rVV10 and, in all but the dearest crystals, PBE0-D4 are single points on those structures. The compound is taken to stay this crystal and to evaporate whole: melting, other crystal forms, the loss of a ligand and decomposition weren't calculated, so a value doesn't show that it can be sublimed. In a check against measurements, rev-vdW-DF2 met our marks for enthalpies and temperatures, but missed our mark for changes between like compounds. They're mostly halides, carbonyls, cyclopentadienyls and β-diketonates, with no amide or alkoxide. Some vibrations, single points and gases' shapes were redone after its first scores. On 69 measured crystals the enthalpy's mean error was 13% in rev-vdW-DF2, 13% in r²SCAN-D4, 19% in r²SCAN+rVV10 and 11% in PBE0-D4, with biases of +8%, +3%, +17% and +3%. Part of that is the measurements', as two of one compound differ by 13% on average, in the 39 that have several. In rev-vdW-DF2 the change between 92 like pairs was off by 14 kJ/mol (81% of its mean size), with the right sign in 40 of the 53 changes of 10 kJ/mol or more. On 29, the kelvins at which a measured pressure is reached were off by 8%, 12%, 8% and 12%, in that order of methods, and the pressures by a mean 1.0, 1.6, 1.0 and 1.7 powers of ten. For the 16 metal-organics, hypothetical packings included, log10 of the calculated pressure over the measured one averaged +1.2, +1.9, +0.1 and +2.4, and 9 M(acac)3's entropies of sublimation were 12 to 20% too high, which r²SCAN+rVV10's high enthalpies offset. Hypothetical packings were off by 24% in 25 enthalpies and 15% in 6 temperatures, in rev-vdW-DF2. The worst temperature, ZrBr4's, was off by -44%."], "members": [{"member": "Co(C10H16)(C5Me5) in Pbca, hypothetical, packed as its analogue in COD 4100992", "rev-vdW-DF2": 106.3, "r²SCAN-D4": 93.8, "r²SCAN+rVV10": 110.6, "PBE0-D4": 87.6}, {"member": "Rh(C10H16)(C5Me5) in Pbca, COD 4100992", "rev-vdW-DF2": 107.1, "r²SCAN-D4": 95.6, "r²SCAN+rVV10": 110.9, "PBE0-D4": 92.0}, {"member": "Ir(C10H16)(C5Me5) in Pbca, hypothetical, packed as its analogue in COD 4100992", "rev-vdW-DF2": 107.0, "r²SCAN-D4": 94.9, "r²SCAN+rVV10": 110.2, "PBE0-D4": 92.0}], "agreement": {"margin": 2.0, "all methods": {"on_each_member's_sign": {"agree": 3, "disagree": 0}, "on_each_pair's_order": {"agree": 0, "disagree": 0, "too_close_to_tell": 3}}, "r²SCAN-D4 against rev-vdW-DF2": {"on_each_member's_sign": {"agree": 3, "disagree": 0}, "on_each_pair's_order": {"agree": 0, "disagree": 0, "too_close_to_tell": 3}, "mean_difference": -12.0, "mean_absolute_difference_as_percent_of_the_mean_size": 11.3, "mean_absolute_difference_in_changes_between_members_as_percent_of_their_mean_size": null}, "r²SCAN+rVV10 against rev-vdW-DF2": {"on_each_member's_sign": {"agree": 3, "disagree": 0}, "on_each_pair's_order": {"agree": 0, "disagree": 0, "too_close_to_tell": 3}, "mean_difference": 3.77, "mean_absolute_difference_as_percent_of_the_mean_size": 3.5, "mean_absolute_difference_in_changes_between_members_as_percent_of_their_mean_size": null}, "PBE0-D4 against rev-vdW-DF2": {"on_each_member's_sign": {"agree": 3, "disagree": 0}, "on_each_pair's_order": {"agree": 0, "disagree": 0, "too_close_to_tell": 3}, "mean_difference": -16.3, "mean_absolute_difference_as_percent_of_the_mean_size": 15.2, "mean_absolute_difference_in_changes_between_members_as_percent_of_their_mean_size": null}}}]}